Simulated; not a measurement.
{"formula": "Cs3Al2Sb3", "space_group": "P2_1/m", "property": "point defect", "of": {"defect": "interstitial Cs"}, "method": {"name": "r²SCAN+rVV10 supercell at one k-point, searched from several starting structures in PBEsol, corrected for its size, and set against HSE06's band edges", "program": "VASP 6.6.1, with our DFT code for the band edges and the permittivity, and pydefect 0.10.1 for the correction"}, "notes": ["Charges from +1 to −1 were calculated, in a supercell of 48 atoms whose images lie 10.7 Å apart. There, at one mean-value k-point, away from Γ, VASP relaxed eight defect structures with PBEsol, and then, with r²SCAN+rVV10, the best at each charge that the defect held. A relaxation stops, often at its first step in the second functional, once it is predicted to gain under 4 meV more in the first or 8 meV in the second, and that gain is counted. One that runs out of steps may have up to 50 meV left. The size correction (after Kumagai and Oba) uses a static permittivity of 9.7 to 15.3 by axis.", "Only its likeliest places were calculated, so a lower one may have been missed. Only the nearest neighbours are listed, so longer bonds may be left out.", "The remaining notes are on the crystal's structure and ground state.", "Without spin–orbit coupling, a narrow gap in r²SCAN+rVV10 of a compound of Sb, Te, Hg or Tl can be too wide as well as too narrow."], "caution": "Some of these results are doubtful; see the notes after them.", "structure": {"cell": {"a": 8.562, "b": 6.374, "c": 11.609, "beta": 109.52}, "sites": [["Cs", "2e", 0.0352, 0.25, 0.1455], ["Cs", "2e", 0.3499, 0.25, 0.9416], ["Cs", "2e", 0.9632, 0.25, 0.5973], ["Al", "4f", 0.4886, 0.4992, 0.3476], ["Sb", "2e", 0.3171, 0.25, 0.4629], ["Sb", "2e", 0.6812, 0.25, 0.2682], ["Sb", "2e", 0.718, 0.25, 0.8219]], "relaxed_in": "r²SCAN+rVV10", "starting_structure": "a guess, made by putting other elements into another crystal's structure, and relaxing or resizing it with learned potentials"}, "values": {"stable_charges": null, "transition_levels": null, "formation_energy_with_fermi_level_at_valence_band_top_eV": null, "formation_energy_with_fermi_level_in_mid_gap_eV": null}, "ground_state": {"method": "r²SCAN+rVV10", "program": "our DFT code", "energy_above_hull_meV_per_atom": 0, "magnetic_order": "none"}, "notes_on_the_results": {"notes": ["The band edges are HSE06's, by our DFT code, 1.3 eV apart. Aligned by the mean electrostatic potential, HSE06's valence-band top lies 0.21 eV below r²SCAN+rVV10's, and its conduction-band bottom 0.07 eV above r²SCAN+rVV10's, whose gap is 0.98 eV with the supercell's settings. These values leave out spin–orbit coupling, which narrows the ground state's gap by 0.02 eV. Unless it is said below, a deep level stays put while those edges move, so its depth changes by that edge's shift.", "The defect's levels aren't settled, since at a charge of +1 and −1 the whole cell rearranged. Started from the same rearrangement, the perfect supercell gains nothing that matters in PBEsol, so the rearrangement is the defect's own, and reaches too far for this cell.", "The study goes on without counting those runs of the defect, so none of the numbers below is settled. As the Fermi level rises through the gap, the defect's charge goes from +1 to 0. (+1/0) lies 0.79 eV above the valence-band top and 0.47 eV below the conduction-band bottom.", "At a charge of +1, it has 3 Cs at 3.14 to 3.58 Å and 3 Sb at 3.33 to 3.81 Å, and one Cs atom has moved 1.6 Å away from it. At a charge of 0, with one unpaired electron and 50% of the atoms' spin on five Al, it has 2 Cs at 3.32 to 3.39 Å, 4 Sb at 3.49 to 3.62 Å and 1 Al at 4.01 Å, and 2 Cs atoms have moved 1.1 to 1.5 Å away from it.", "Formation energy, not settled: 2.32 eV with the Fermi level in mid-gap (1.69 eV at the valence-band top and 2.48 eV at the conduction-band bottom), under the conditions of growth that favour the defect most, with a chemical potential, counted from the element at 0 K, of −0.59 eV for Cs, in equilibrium with elemental Al and solid Cs₆AlSb₃. Under the conditions that favour it least, it costs 0.59 eV more.", "At a charge of 0 the defect can capture a hole from the valence-band top, which frees 0.79 eV. Its luminescence isn't settled, since with the atoms held the charge of +1 came out below its relaxed state, so these numbers are only for information. The relaxation is −0.22 eV within the cell, and −0.12 eV with the correction for its size, which would put the emission's peak at 0.91 eV.", "At a charge of +1 and −1 at least one starting structure didn't settle, or rearranged the whole cell, and is left out.", "These further numbers aren't settled. Another state at a charge of +1 isn't counted, since the whole cell rearranged. If it is counted, then by r²SCAN+rVV10's own states, at +1, 0 and −1, the charge is +1 throughout the gap. The formation energy in mid-gap is then 1.53 eV, under the conditions of growth that favour the defect most."], "on_the_method": {"known_error": "This sort of defect wasn't checked systematically, but donors' levels deeper than 0.1 eV were 0.4 eV from measured ones on average, and anion vacancies' 0.6 eV; formation energies were 0.5 eV off for Schottky and Frenkel pairs, nearly all in halides, and a like calculation of neutral oxygen vacancies was 0.8 eV off."}}, "run_times": {"this_property": ["Our DFT code, r²SCAN single point (16 atoms, 18 k-points): 5 s on 4 vCPUs (AMD EPYC).", "Our DFT code, r²SCAN single point (16 atoms, 72 k-points): 6 s on 16 vCPUs (AMD EPYC).", "Our DFT code, r²SCAN single point with band energies, 2 runs (16 atoms, 18 k-points): 6 s (bands at 27 k-points) and 8 s (bands at 56 k-points) on 16 vCPUs (AMD EPYC).", "Our DFT code, r²SCAN single point with band energies (16 atoms, 36 k-points, bands at 4 k-points): 10 s on 4 vCPUs (AMD EPYC).", "Our DFT code, HSE06 single point with band energies (16 atoms, 24 k-points, bands at 4 k-points): 1.8 min on 32 vCPUs (AMD EPYC).", "Our DFT code, r²SCAN DFPT Γ-point phonons, permittivity and Born charges with their ground state (16 atoms, 36 k-points, further k-points of its own for the field's response): 71 s on 16 vCPUs (AMD EPYC).", "pydefect, finite-size charge corrections, 10 runs: 1 to 2 s each on 4 vCPUs (AMD EPYC), summing to 17 s.", "Its runs, timed or not, include those on the perfect crystal, and any on an element, but not those behind its hull of competing phases."]}}